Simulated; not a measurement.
{"formula": "LiBa2B5O10", "space_group": "P2_1/m", "property": "Seebeck coefficient against doping and temperature", "of": {"carriers": "electrons"}, "method": {"name": "Boltzmann equation at a constant relaxation time, on r²SCAN's bands with spin–orbit coupling", "program": "The DFT code and BoltzTraP2 26.3.1", "known_error": "In our only tests with gaps over 1 eV in r²SCAN, on three oxides and TiCoSb, whose gaps reach 2.2 eV, it fell short of all 14 measured coefficients, typically by a third. Our checks add no k-points between the lines that a note describes, so a value can occasionally be off by several times what they show, above all where many bands cross near an edge, as in a supercell."}, "notes": ["Each mass is that of one parabolic band with as many electrons and the same conductivity or Seebeck coefficient.", "The values without an axis are for grains of all orientations side by side. In so low a symmetry the axes are the conductivity's principal ones, which are found anew at each doping and temperature.", "While one sign of carrier conducts, the coefficient depends on how the relaxation time changes with energy, and not on its length. The second set of values has scattering in proportion to the density of states, which in doped crystals missed measurements by more, nearly always falling short, and sometimes had the wrong sign.", "The highest power factor is sought among the dopings of 10¹⁷ to 10²¹ per cm³ that give the coefficient the carriers' own sign, and leave the Fermi level within 0.5 eV of the gap.", "Doping only moves the Fermi level in the static crystal's bands, which is crude at 10²¹ per cm³. Phonon drag and polarons are left out, and whether the crystal can be so doped or so heated isn't calculated.", "The remaining notes are on the crystal's structure and ground state.", "The gap in r²SCAN is typically 20 to 30% too narrow, by our tests."], "structure": {"cell": {"a": 4.416, "b": 14.581, "c": 6.719, "beta": 104.31}, "sites": [["Li", "2e", 0.0125, 0.25, 0.0229], ["Ba", "4f", 0.3338, 0.5885, 0.6966], ["B", "2e", 0.2334, 0.25, 0.4974], ["B", "4f", 0.0484, 0.5796, 0.1779], ["B", "4f", 0.44, 0.1637, 0.8239], ["O", "2e", 0.0529, 0.25, 0.3053], ["O", "2e", 0.3775, 0.25, 0.9167], ["O", "4f", 0.1715, 0.5131, 0.3096], ["O", "4f", 0.2201, 0.6454, 0.1052], ["O", "4f", 0.2779, 0.0868, 0.8973], ["O", "4f", 0.3319, 0.1678, 0.5974]], "relaxed_in": "r²SCAN", "starting_structure": "a calculated one from the Materials Project"}, "values": {"net_doping_per_cm3": [1e+18, 1e+19, 1e+20, 1e+21], "seebeck_coefficient_microvolt_per_K": {"300 K": [-466, -272, -107, -45], "600 K": [-570, -374, -192, -78], "900 K": [-640, -442, -253, -103]}, "seebeck_coefficient_with_scattering_by_density_of_states_microvolt_per_K": {"300 K": [-412, -219, -58, 0], "600 K": [-498, -302, -117, -30], "900 K": [-559, -362, -172, -62]}, "seebeck_coefficient_by_axis_microvolt_per_K": {"best conducting": {"300 K": [-473, -279, -119, -63], "600 K": [-595, -399, -220, -100], "900 K": [-672, -474, -285, -125]}, "second": {"300 K": [-462, -268, -102, 3], "600 K": [-552, -355, -168, -8], "900 K": [-600, -402, -208, -24]}, "third": {"300 K": [-455, -260, null, null], "600 K": [-530, null, null, null], "900 K": [null, null, null, null]}}, "conductivity_over_relaxation_time_1e18_per_ohm_m_s": {"300 K": [0.033, 0.33, 3.0, 16], "600 K": [0.028, 0.27, 2.5, 16], "900 K": [0.022, 0.22, 2.1, 15]}, "conductivity_over_relaxation_time_by_axis_1e18_per_ohm_m_s": {"best conducting": {"300 K": [0.047, 0.47, 4.5, 38], "600 K": [0.044, 0.44, 4.3, 37], "900 K": [0.041, 0.41, 4.0, 36]}, "second": {"300 K": [0.028, 0.28, 2.5, 8.6], "600 K": [0.022, 0.22, 1.9, 7.2], "900 K": [0.015, 0.15, 1.4, 6.0]}, "third": {"300 K": [0.025, 0.24, null, null], "600 K": [0.017, null, null, null], "900 K": [null, null, null, null]}}, "fermi_level_above_the_conduction_band_bottom_eV": {"300 K": [-0.08, -0.01, 0.08, 0.28], "600 K": [-0.21, -0.09, 0.05, 0.26], "900 K": [-0.38, -0.2, -0.01, 0.24]}, "conductivity_mass_in_electron_masses": {"300 K": [0.84, 0.85, 0.94, 1.7], "600 K": [1.0, 1.0, 1.1, 1.8], "900 K": [1.3, 1.3, 1.4, 1.9]}, "seebeck_mass_in_electron_masses": {"300 K": [0.81, 0.81, 0.84, 1.5], "600 K": [0.91, 0.91, 0.97, 1.3], "900 K": [1.0, 1.0, 1.1, 1.2]}, "highest_power_factor_over_relaxation_time_1e10_W_per_m_K2_s": {"300 K": 3.6, "600 K": 10, "900 K": 18}, "doping_at_that_power_factor_per_cm3": {"300 K": 6e+19, "600 K": 4e+20, "900 K": 5e+20}, "seebeck_coefficient_at_that_power_factor_microvolt_per_K": {"300 K": -135, "600 K": -114, "900 K": -147}, "gap_of_these_bands_eV": 5.52}, "ground_state": {"method": "r²SCAN", "program": "dft", "energy_above_hull_meV_per_atom": 0, "magnetic_order": "none"}, "notes_on_the_results": {"notes": ["The bands have a gap of 5.52 eV, against a gap of 5.52 eV without spin–orbit coupling.", "The sums count the calculated bands' states within 1.2 eV of the band edges, with BoltzTraP2's limit on the Fermi function's argument (fd._FD_XMAX) set to 60. For the second set, our script finds the mean squared velocity at each energy in bins of 0.005 meV, on up to eight randomly shifted k-meshes.", "BoltzTraP2 interpolated the bands from 441 k-points that symmetry leaves distinct, and misses further points near the edges by about 1 meV. The crystal's lattice planes lie up to 14.6 Å apart, so each k-point near a band edge was put on a line of 16 across the zone, at right angles to those planes. As a check, the sums were repeated with lines of half as many, and with a Fourier series that is smoother from one line to the next, each time with other random shifts. That changes the given tables of Seebeck coefficients and conductivities by 5% or less, with a coefficient's size taken as at least 86 μV/K and at most 500. Any that it changes by over 5%, or doesn't give, is null, as is an axis's coefficient wherever its conductivity is. So is any mass or power factor that rests on one, or itself changes by over 10%, or whose best doping isn't settled."]}, "run_times": {"this_property": ["r²SCAN+SOC single point with band energies, 2 runs (36 atoms, 24 k-points): 49 s (bands at 42 k-points) and 57 s (bands at 87 k-points) on 16 vCPUs (AMD EPYC).", "r²SCAN+SOC single point with band energies, 2 runs (36 atoms, 24 k-points, bands at 179 k-points): 4.9 to 5.9 min each on 16 vCPUs (Intel Xeon).", "BoltzTraP2, band interpolation and Boltzmann transport, 3 runs (36 atoms, 21 bands): from 33 s (245 irreducible k-points) to 50 s (441 irreducible k-points) on 4 vCPUs (AMD EPYC), summing to 2.0 min.", "Together these used 3.5 vCPU-hours."]}}